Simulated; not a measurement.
{"formula": "In4Sn", "space_group": "C2/m", "property": "electric field gradients and quadrupole couplings", "method": {"name": "r²SCAN", "program": "dft", "known_error": "In our tests on 74 crystals, 83 quadrupole couplings of various elements lay typically 10% from the measured ones, and within 25% four times in five, though small ones can be far off."}, "notes": ["The gradients are for atoms at rest. Vzz is the tensor's principal value of largest size. A coupling is the size of eQVzz/h, for the isotope's tabulated quadrupole moment Q (Stone, IAEA, INDC(NDS)-0833, 2021). A site's number counts its element's sites in the structure's order.", "Spin–orbit coupling is left out, which can move the gradients at and beside In and Sn. In our tests it moved some heavy elements' by next to nothing, and Bi's in Bi₂Se₃ by over half.", "The remaining notes are on the crystal's structure and ground state.", "r²SCAN puts grey tin, the reference for Sn, about 0.1 eV per atom too far below white tin, the metal (against the real difference in Mehl et al., arXiv:2010.07168). So a metal's formation energy can be about 0.1 eV too high for each Sn atom, as our fit to measured intermetallics also finds, with a wide scatter. That changes its energy above the hull only where elemental Sn is a competing phase."], "caution": "Some of these results are doubtful; see the notes after them.", "structure": {"cell": {"a": 10.136, "b": 4.49, "c": 7.337, "beta": 126.99}, "sites": [["In", "4i", 0.1971, 0, 0.5948], ["In", "4i", 0.3994, 0, 0.1989], ["Sn", "2a", 0, 0, 0]], "relaxed_in": "r²SCAN", "starting_structure": "a calculated one from the Alexandria database"}, "values": {"sites": {"In1": {"Vzz_1e21_V_per_m2": 5.8, "asymmetry": 0.13, "Vzz_axis": "at 84° to its shortest bond (to In)", "isotope": "115In", "quadrupole_coupling_size_MHz": 108, "highest_NQR_line_MHz": 18.0}, "In2": {"Vzz_1e21_V_per_m2": 5.7, "asymmetry": 0.05, "Vzz_axis": "at 84° to its shortest bond (to Sn)", "isotope": "115In", "quadrupole_coupling_size_MHz": 106, "highest_NQR_line_MHz": 17.7}, "Sn": {"Vzz_1e21_V_per_m2": 7.63, "asymmetry": 0.19}}}, "ground_state": {"method": "r²SCAN", "program": "dft", "energy_above_hull_meV_per_atom": 45, "magnetic_order": "none"}, "notes_on_the_results": {"notes": ["By Löwdin's projections, In1's p orbital along the axis of Vzz holds 0.51 electrons, and the two across it 0.59 each on average; In2's p orbital along the axis of Vzz holds 0.51 electrons, and the two across it 0.59 each on average. These counts move charge from anions to cations, so they compare only between sites with like neighbours, and to about 0.03 electron. In our tests an imbalance of under 0.2 electron followed the gradient poorly.", "At Sn, a coarser mesh of k-points may change the gradient by up to a quarter, or by 0.04 × 10²¹ V/m² where it is small.", "The remaining notes are on the crystal's structure and ground state.", "The crystal's relaxation moved far from the starting structure.", "Started from a learned potential's guess instead, DFT relaxes the crystal into another form, with space group I4/m and 26.55 Å³ per atom, which is 5 meV per atom lower."]}, "run_times": {"this_property": ["r²SCAN single point with electric field gradients, 2 runs (5 atoms): 9 s (1,440 k-points) and 20 s (3,024 k-points) on 16 vCPUs (AMD EPYC).", "r²SCAN single point (5 atoms, 672 k-points): 24 s on 4 vCPUs (AMD EPYC).", "Together these used 9.3 vCPU-minutes."]}}